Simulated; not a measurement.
{"formula": "Hf2ZrCo4As4", "space_group": "Pm", "property": "altermagnetism and spin splitting", "method": {"name": "r²SCAN", "program": "dft", "known_error": "Its classing of a given order agreed with a second analysis for all 137 antiferromagnets in our tests, so it is as sure as the calculated order and structure."}, "notes": ["The values leave out spin–orbit coupling.", "The remaining notes are on the crystal's structure and ground state.", "r²SCAN puts the magnetic metals Cr, Fe and Co too low in energy beside many of their compounds, so one that has been made can seem unstable, most of all where that element is among its competing phases.", "r²SCAN can give a metal moments that are too large, or that the real one lacks, and can choose the wrong order."], "caution": "The crystal's structure or ground state is in some doubt; see the notes after the results.", "structure": {"cell": {"a": 6.326, "b": 3.867, "c": 7.081, "beta": 91.53}, "sites": [["Hf", "1a", 0, 0, 0], ["Hf", "1a", 0.4913, 0, 0.8594], ["Zr", "1b", 0.5228, 0.5, 0.4772], ["Co", "1a", 0.3901, 0, 0.2282], ["Co", "1a", 0.8624, 0, 0.6262], ["Co", "1b", 0.1721, 0.5, 0.7317], ["Co", "1b", 0.6664, 0.5, 0.1127], ["As", "1a", 0.2203, 0, 0.5398], ["As", "1a", 0.7645, 0, 0.302], ["As", "1b", 0.2862, 0.5, 0.0726], ["As", "1b", 0.7898, 0.5, 0.7939]], "relaxed_in": "r²SCAN", "starting_structure": "a calculated one from the Open Quantum Materials Database"}, "values": {"is_altermagnet": false, "largest_spin_moment_within_a_sphere_μB": 1.2}, "ground_state": {"method": "r²SCAN", "program": "dft", "energy_above_hull_meV_per_atom": 80, "magnetic_order": "antiferromagnetic", "kind_of_order_is_decided_in_this_method": false}, "notes_on_the_results": {"notes": ["In the calculated order, spins are parallel out to 3.87 Å, and opposed in all of the Co1–Co2 pairs at 4.05 Å and in none of the Co3–Co4 pairs at 4.08 Å. An element's sites are numbered as they come in the structure. The real crystal's pattern can be another.", "It isn't an altermagnet, since a translation takes one spin's atoms to the other's, which makes the two spins' bands the same at every k-point. None of the orders that were searched is one.", "The remaining notes are on the crystal's structure and ground state.", "The magnetic order is undecided, since the lowest states are too close to rank with confidence."]}}